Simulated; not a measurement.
{"formula": "Sc2Rh5Si3", "space_group": "Cmc2_1", "property": "plasma frequency and Fermi velocity", "method": {"name": "r²SCAN", "program": "The DFT code and BoltzTraP2 26.3.1", "known_error": "In our tests on 28 metals, its plasma frequencies missed the measured ones by 13% in the median and were mostly too high, most of all in the magnets Fe and FeSn, at 1.7 and 2.6 times the measured."}, "notes": ["BoltzTraP2 interpolated the bands from 330 irreducible k-points. The sums over the Fermi surface are at 300 K, without spin–orbit coupling. The plasma frequency is Drude's, unscreened. All electrons are taken to have one mean free path λ, which isn't calculated. Correlations that make electrons heavier are left out."], "structure": {"cell": {"a": 3.937, "b": 23.482, "c": 6.361}, "sites": [["Sc", "4a", 0, 0.019, 0], ["Sc", "4a", 0, 0.3258, 0.0141], ["Rh", "4a", 0, 0.0979, 0.3574], ["Rh", "4a", 0, 0.2072, 0.8165], ["Rh", "4a", 0, 0.208, 0.2384], ["Rh", "4a", 0, 0.3716, 0.5271], ["Rh", "4a", 0, 0.4449, 0.1594], ["Si", "4a", 0, 0.1097, 0.7493], ["Si", "4a", 0, 0.2708, 0.5267], ["Si", "4a", 0, 0.4545, 0.7864]], "relaxed_in": "r²SCAN", "starting_structure": "a calculated one from the Alexandria database"}, "values": {"plasma_frequency_eV": 2.05, "rms_fermi_velocity_1e5_m_per_s": 2.57, "resistivity_times_mean_free_path_1e-16_ohm_m2": 31.8, "lowest_plasma_frequency_eV": 0.81, "highest_plasma_frequency_eV": 2.69, "resistivity_times_mean_free_path_along_best_axis_1e-16_ohm_m2": 19.7, "resistivity_times_mean_free_path_along_worst_axis_1e-16_ohm_m2": 169}, "ground_state": {"method": "r²SCAN", "program": "dft", "energy_above_hull_meV_per_atom": 42, "magnetic_order": "none"}, "notes_on_the_results": {"notes": ["The plasma frequency is 2.69 eV along c, 2.17 along a and 0.81 along b, with a root mean square of 2.05. On their own k-mesh, these sums have 0.36 states per eV and atom at the Fermi level.", "The resistivity times λ is 19.7 × 10⁻¹⁶ Ω m² along c, 26.6 along a and 169 along b, with a harmonic mean of 31.8."]}, "run_times": {"this_property": ["r²SCAN single point with band energies, 5 runs (20 atoms, 144 k-points): from 21 s (bands at 68 k-points) to 80 s (bands at 320 k-points) on 16 vCPUs (AMD EPYC), summing to 4.5 min.", "BoltzTraP2, band interpolation and Boltzmann transport, 3 runs (20 atoms, 9 bands): from 4 s (68 irreducible k-points) to 5 s (330 irreducible k-points) on 4 vCPUs (AMD EPYC), summing to 13 s.", "Together these used 72 vCPU-minutes."]}}